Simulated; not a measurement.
{"molecule": "Co(CO)2(NO)(py)", "what": "The cross section and rate for the ionisation of dicarbonyl(nitrosyl)(pyridine)cobalt by electrons, with its polarisability, in the gas", "formula": "C7H5CoN2O3", "ligands": {"CO": "carbonyl", "NO": "nitrosyl", "py": "pyridine"}, "about": "Each species is calculated as one molecule in vacuum, in its lowest form found. Molecules are chosen to fill series, and some have never been made.", "series": ["The ions of Co(CO)2(NO)L (L neutral), in the gas"], "method": {"structure": "The lowest form found of the neutral, a singlet, from starts that the learned potential OrbMol-v2 proposed. It was relaxed in ωB97X-D3(BJ), in PySCF.", "cross_section": "The binary-encounter-Bethe (BEB) model of Kim and Rudd (Phys. Rev. A 50, 3954), a formula with no fitted constant, on the binding and kinetic energies of Hartree–Fock orbitals from PySCF 2.15.1. Those are in def2-TZVP. The level with the largest share (72%) of the orbital that ωB97X-D3(BJ)'s ion lacks is moved to ωB97M-V's vertical ionisation energy, as is any that lies above that, and the others keep Hartree–Fock's energies, which are often too deep. The rates depend strongly on those levels, so they're rougher than the peak. It's the total over all the ions that a collision gives, but leaves out excitation followed by autoionisation. Orbitals of like energies are listed together. Atoms beyond Ne have that basis uncontracted, and SBKJC core potentials, after Huo and Kim (Chem. Phys. Lett. 319, 576). Ionisation from those cores is left out.", "on_G₀W₀'s_levels": "The same sum, on ωB97X-D3(BJ)'s orbitals in that basis, with their binding energies from PySCF's G₀W₀ (density-fitted, by analytic continuation), and with no level moved. Each estimates a band of the photoelectron spectrum, without spin–orbit coupling, though beyond about 20 eV a real band often breaks up into satellites. Levels that DFT puts deeper than 40 eV only keep DFT's energies, and are marked so. A level's make-up is Löwdin's, in the free atoms' orbitals. Each spin has levels of its own, which only roughly stand for the ion's multiplets.", "dipole_and_polarisability": "ωB97M-V without its VV10 term, in PySCF, with all electrons in x2c-TZVPPall and diffuse functions. The polarisability is the electronic part alone, from the dipole in small static fields."}, "checks_against_measurements": ["On 1 measured peak cross section of a transition metal's compound, BEB on Hartree–Fock's levels is off by 0.30 Å² (2.0%), but that is too few to judge. BEB on G₀W₀'s levels is off by 9.7%.", "The rates, and the cross sections away from the peak, aren't checked.", "On 23 measured first photoelectron bands of transition metals' compounds (mostly closed shells), G₀W₀ is off by a mean of 0.25 eV (2.6%) and at most 0.7 eV, which passes the limit of 5% that was set beforehand. Their deeper levels aren't checked.", "On 16 measured polarisabilities (of hydrides, halides, three metallocenes and OsO4), ωB97M-V is off by a mean of 0.31 Å³ (3.6%), which passes the limit of 6% that was set beforehand, as do its trends. It had no case like this one, so this counts as unchecked."], "doubts": ["Some of these results are doubtful; see the notes after them."], "vertical_ionisation_energy_eV": {"ωB97M-V": 6.94, "PBE0-D3(BJ)": 7.06, "r²SCAN-D4": 7.29, "B2GP-PLYP-D3(BJ)": 7.66}, "Hartree–Fock_orbitals_[binding_eV,kinetic_eV,electrons]": [[6.7, 58.0, 1, "moved to the ionisation energy"], [9.1, 74.4, 1, "moved to the ionisation energy"], [9.2, 71.9, 1], [10.9, 29.7, 2], [11.5, 36.7, 1], [12.3, 48.0, 1], [12.6, 69.0, 2], [13.0, 141.3, 1], [13.1, 67.7, 1], [13.5, 173.3, 1], [13.6, 83.1, 1], [13.9, 114.3, 1], [14.1, 86.5, 1], [15.1, 38.8, 2], [15.7, 101.6, 1], [15.9, 31.5, 1], [16.0, 123.1, 1], [16.4, 88.2, 1], [16.6, 42.3, 2], [16.8, 56.7, 3], [17.2, 36.9, 2], [17.3, 52.4, 2], [17.5, 122.4, 2], [17.8, 63.6, 2], [18.0, 55.8, 2], [18.5, 54.1, 3], [18.5, 80.2, 1], [18.6, 38.5, 1], [18.8, 94.1, 1], [19.1, 44.1, 2], [19.4, 128.4, 1], [19.9, 142.3, 1], [20.7, 29.3, 1], [20.8, 36.8, 1], [21.8, 73.4, 2], [21.8, 89.4, 1], [22.3, 63.8, 1], [22.5, 85.5, 1], [24.4, 42.4, 4], [26.2, 72.2, 1], [29.2, 44.0, 2], [30.6, 44.3, 2], [35.7, 49.6, 2], [38.4, 72.4, 1], [40.8, 77.4, 5], [76.6, 113.4, 3], [85.5, 116.1, 2], [86.8, 116.6, 1], [120.5, 60.0, 1], [128.4, 61.0, 1], [307.8, 435.9, 14], [424.6, 601.9, 4], [561.1, 794.4, 6]], "BEB_cross_section_Å²": {"8 eV": 0.195, "10 eV": 0.605, "12 eV": 1.17, "15 eV": 2.49, "20 eV": 5.6, "30 eV": 12.0, "50 eV": 18.5, "70 eV": 20.7, "100 eV": 21.3, "200 eV": 18.4, "500 eV": 11.6, "1000 eV": 7.26}, "its_peak": {"eV": 94, "Å²": 21.3}, "BEB_rate_coefficient_for_Maxwellian_electrons_m³_per_s": {"kT = 2 eV": {"value": 7.6e-16, "with_the_methods'_highest_and_lowest_ionisation_energies": [5.4e-16, 7.6e-16]}, "kT = 3 eV": {"value": 4.3e-15, "with_the_methods'_highest_and_lowest_ionisation_energies": [3.5e-15, 4.3e-15]}, "kT = 5 eV": {"value": 2.4e-14, "with_the_methods'_highest_and_lowest_ionisation_energies": [2.2e-14, 2.4e-14]}, "kT = 10 eV": {"value": 1.2e-13, "with_the_methods'_highest_and_lowest_ionisation_energies": [1.2e-13, 1.2e-13]}}, "on_G₀W₀'s_levels": {"G₀W₀_levels_[binding_eV,kinetic_eV,electrons,make-up]": [[7.2, 90.3, 2, "34% N 2p, 32% O 2p"], [7.4, 153.0, 1, "67% Co 3d"], [8.0, 157.4, 3, "68% Co 3d"], [8.3, 160.8, 2, "62% Co 3d"], [9.1, 182.1, 2, "80% Co 3d"], [10.4, 31.3, 2, "98% C 2p"], [11.3, 40.1, 1, "66% C 2p, 27% N 2p"], [11.3, 49.4, 1, "62% C 2p, 24% N 2p"], [11.7, 53.6, 1, "44% N 2p, 29% C 2p"], [12.0, 76.7, 1, "30% C 2p, 28% N 2p"], [13.8, 39.7, 2, "60% C 2p, 29% H 1s"], [13.8, 54.1, 1, "51% O 2p, 39% N 2p"], [13.8, 60.2, 1, "46% O 2p, 40% N 2p"], [14.2, 59.9, 1, "35% C 2s, 30% C 2p"], [14.4, 53.1, 1, "47% C 2p, 20% N 2p"], [14.7, 35.9, 1, "55% C 2p, 26% N 2p"], [14.7, 72.3, 1, "30% O 2p, 27% C 2p"], [14.8, 44.9, 1, "48% C 2p"], [14.9, 53.6, 1, "43% C 2p"], [15.3, 58.9, 2, "32% C 2p, 30% O 2p"], [15.5, 54.4, 8, "55% O 2p, 24% C 2p"], [15.6, 43.5, 2, "51% C 2p, 24% O 2p"], [15.7, 51.1, 2, "54% O 2p, 35% C 2p"], [15.9, 58.4, 1, "38% O 2p"], [16.3, 63.9, 1, "41% O 2p"], [16.9, 36.6, 2, "40% C 2p, 36% H 1s"], [17.0, 42.9, 2, "74% C 2p"], [18.5, 38.7, 2, "42% C 2p"], [18.6, 71.9, 2, "55% O 2p, 20% O 2s"], [18.8, 57.1, 2, "33% O 2p, 20% C 2s"], [19.8, 72.1, 1, "36% N 2s, 20% O 2s"], [21.3, 43.3, 4, "42% C 2p, 29% C 2s"], [21.5, 73.2, 1, "39% N 2s, 21% O 2s"], [25.0, 44.8, 2, "59% C 2s"], [26.0, 45.6, 2, "55% C 2s, 26% C 2p"], [30.0, 50.0, 2, "38% N 2s, 34% C 2s"], [33.6, 75.0, 1, "48% O 2s, 26% N 2s"], [34.6, 78.4, 5, "56% O 2s"], [67.0, 113.8, 3, "99% Co 3p", "DFT's"], [69.5, 114.9, 3, "99% Co 3p", "DFT's"], [105.2, 60.0, 1, "97% Co 3s", "DFT's"], [107.5, 60.4, 1, "97% Co 3s", "DFT's"], [281.6, 435.4, 14, "99% C 1s", "DFT's"], [394.0, 601.4, 4, "100% N 1s", "DFT's"], [524.7, 793.7, 6, "100% O 1s", "DFT's"]], "BEB_cross_section_Å²": {"8 eV": 0.118, "10 eV": 0.797, "12 eV": 1.78, "15 eV": 3.63, "20 eV": 8.39, "30 eV": 16.3, "50 eV": 23.8, "70 eV": 26.1, "100 eV": 26.5, "200 eV": 22.6, "500 eV": 14.2, "1000 eV": 8.86}, "its_peak": {"eV": 88, "Å²": 26.6}, "BEB_rate_coefficient_for_Maxwellian_electrons_m³_per_s": {"kT = 2 eV": 1e-15, "kT = 3 eV": 6.1e-15, "kT = 5 eV": 3.4e-14, "kT = 10 eV": 1.7e-13}, "agreement": "Its first level, at 7.21 eV, is 4% above ωB97M-V's vertical ionisation energy. Its peak is 25% above that on Hartree–Fock's levels, and its rate at kT = 3 eV is 42% above theirs."}, "in_ωB97M-V": {"dipole_moment_D": 6.65, "mean_polarisability_Å³": 21.0}, "atoms_in_ωB97X-D3(BJ)_Å": "Co 0.000 0.000 0.000; C -1.094 -1.100 -0.987; O -1.746 -1.765 -1.648; C -1.080 1.431 0.415; O -1.723 2.348 0.636; N 1.600 0.287 -0.547; O 2.697 0.485 -0.928; C 1.165 -1.274 2.415; C 1.260 -1.932 3.638; C 0.089 -2.326 4.282; C -1.133 -2.045 3.674; C -1.134 -1.382 2.451; N -0.010 -1.003 1.831; H 2.055 -0.946 1.873; H 2.243 -2.129 4.071; H 0.128 -2.845 5.244; H -2.080 -2.333 4.136; H -2.069 -1.141 1.939", "notes_on_the_results": {"doubts": ["In ωB97M-V, Co(CO)2(NO)(py) is a mixture of spins (⟨S²⟩ is 1.14, against 0.00 for a pure singlet), and no energy is corrected for that.", "In ωB97M-V, Co(CO)2(NO)(py)⁺ at the neutral's structure is a mixture of spins (⟨S²⟩ is 1.47, against 0.75 for a pure doublet), and no energy is corrected for that.", "In B2GP-PLYP-D3(BJ), Co(CO)2(NO)(py)⁺ at the neutral's structure slid away from the electronic state that it started in."]}, "run_times": ["ωB97X-D3(BJ) relaxations of a neutral species, with its vibrations, and its single points in four functionals and with spin–orbit coupling, and its ions at that structure, its Hartree–Fock orbitals and its dipole in small fields, in PySCF (18 atoms): 2,138 s on 16 vCPUs (AMD EPYC).", "ωB97X-D3(BJ) single points of a neutral and its cation, with the neutral's Hartree–Fock orbitals and G0W0 levels, in PySCF (18 atoms): 1,215 s on 16 vCPUs (AMD EPYC)."]}